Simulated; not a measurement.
{"formula": "LaNi2Sn", "space_group": "Pnma", "property": "orbital make-up of the electronic states", "method": {"name": "r²SCAN, with Löwdin's projections of the states", "program": "our DFT code", "known_error": "In our tests on 61 crystals, our DFT code and VASP agreed within 0.05 eV on a centre and 1 point on a share nine times in ten, but another choice of orbitals often changes a share by 10 to 60% of itself, and typically moves a centre by 0.1 eV, or by 0.3 for an early metal's d and 0.7 for a metal's p."}, "notes": ["Our DFT code projects the states on free atoms' orbitals, made orthogonal by Löwdin's method, and our own script averages over energy, so counts and shares are approximate.", "A shell's centre is the mean energy of the middle 80% of its filled states, over all its element's atoms, and its marks are the means around their 10% and 90% points. Its count includes its share of the bonds, so a formally empty shell has one too.", "Energies are from the Fermi level, and states are counted down to −12 eV, or −17 for La 5d, Sn 5s and Sn 5p. A shell may have gaps between its marks, so its centre is a mean and needn't be a level. Weight in a distant band can pull a mark far out, and the centre too.", "Densities of states are of both spins, and are converged to about 5%, except beside narrow peaks and in dips. Those at the Fermi level are averaged over about 0.1 eV, so beside a steep edge they take in its tail.", "The rest of the states lies in shells that aren't named, such as most elements' outer s, or in no orbital, as between the atoms. Most metals' empty p shells aren't projected on, so their neighbours' counts and shares take in part of that weight.", "The d shell of La is wide enough to take in part of the neighbours' states, so its weight in the filled states and at the Fermi level can be too high.", "The f shell of La is empty in the free atom, so its count is mixed in from other states, and its weight in the filled states and at the Fermi level depends much on the projection.", "These states are calculated without spin–orbit coupling, which would split Sn 5p."], "values": {"filled_shells": {"La 5d": {"electrons_per_atom": 2.2, "centre_eV": -2.52, "lower_mark_eV": -6.1, "upper_mark_eV": -0.6}, "La 4f": {"electrons_per_atom": 0.2, "centre_eV": -1.75, "lower_mark_eV": -3.6, "upper_mark_eV": -0.5}, "Ni 3d": {"electrons_per_atom": 8.9, "centre_eV": -1.84, "lower_mark_eV": -3.0, "upper_mark_eV": -1.0}, "Sn 5s": {"electrons_per_atom": 1.4, "centre_eV": -8.21, "lower_mark_eV": -9.1, "upper_mark_eV": -4.8}, "Sn 5p": {"electrons_per_atom": 3.0, "centre_eV": -3.14, "lower_mark_eV": -5.0, "upper_mark_eV": -0.8}}, "states_at_the_fermi_level_per_eV_per_atom": 0.38, "mean_states_per_eV_per_atom_in_ranges_from_the_fermi_level": {"−1.5 to 0 eV": 1.42, "−0.3 to 0 eV": 0.37, "0 to 0.3 eV": 0.37, "0 to 1.5 eV": 0.65}, "shares_at_the_fermi_level_percent": {"Ni 3d": 41, "La 5d": 29, "Sn 5p": 15, "La 4f": 3, "Sn 5s": 1, "the rest": 12}, "states_at_the_fermi_level_per_eV_per_atom_of_its_element": {"La 5d": 0.44, "La 4f": 0.039, "Ni 3d": 0.31, "Sn 5s": 0.011, "Sn 5p": 0.23}}, "structure": {"cell": {"a": 7.463, "b": 6.547, "c": 6.43}, "sites": [["La", "4c", 0.0122, 0.25, 0.1818], ["Ni", "8d", 0.157, 0.0624, 0.5653], ["Sn", "4c", 0.3538, 0.25, 0.8283]], "relaxed_in": "r²SCAN", "starting_structure": "a calculated one from the Alexandria database"}, "ground_state": {"method": "r²SCAN", "program": "our DFT code", "energy_above_hull_meV_per_atom": 37, "magnetic_order": "none"}, "notes_on_the_results": {"notes": ["Within 1.5 eV of the Fermi level the density of states, per eV and atom and averaged over about 0.1 eV, is highest (3.93) at −1.30 eV. It stays above half of that from −1.73 to −1.18 eV, which reaches beyond those 1.5 eV. Within 1.5 eV of the Fermi level it is lowest (0.33) at +0.10 eV.", "The remaining notes are on the crystal's structure and ground state.", "Another structure of this formula, one from Alexandria in space group Pmma, lies 16 meV per atom below the crystal."]}, "run_times": {"this_property": ["Our DFT code, r²SCAN single point with density of states (16 atoms, 180 k-points, 900-point k-mesh for the density of states): 98 s on 16 vCPUs (Intel Xeon)."]}}